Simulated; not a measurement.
{"formula": "Ba3Ag2P4", "space_group": "C2/m", "property": "plasma frequency and Fermi velocity", "method": {"name": "r²SCAN+rVV10", "program": "The DFT code and BoltzTraP2 26.3.1", "known_error": "In our tests on 28 metals, its plasma frequencies missed the measured ones by 13% in the median and were mostly too high, most of all in the magnets Fe and FeSn, at 1.7 and 2.6 times the measured."}, "notes": ["BoltzTraP2 interpolated the bands from 5612 irreducible k-points. The sums over the Fermi surface are at 300 K, without spin–orbit coupling. The plasma frequency is Drude's, unscreened. All electrons are taken to have one mean free path λ, which isn't calculated. Correlations that make electrons heavier are left out."], "structure": {"cell": {"a": 11.704, "b": 4.495, "c": 8.564, "beta": 95.09}, "sites": [["Ba", "2a", 0, 0, 0], ["Ba", "4i", 0.3359, 0, 0.3272], ["Ag", "4i", 0.3864, 0, 0.7236], ["P", "4i", 0.0578, 0, 0.399], ["P", "4i", 0.2736, 0, 0.9597]], "relaxed_in": "r²SCAN+rVV10", "starting_structure": "a calculated one from the Alexandria database"}, "values": {"plasma_frequency_eV": 2.63, "rms_fermi_velocity_1e5_m_per_s": 4.26, "resistivity_times_mean_free_path_1e-16_ohm_m2": 35.1, "lowest_plasma_frequency_eV": 1.29, "highest_plasma_frequency_eV": 3.39, "resistivity_times_mean_free_path_along_best_axis_1e-16_ohm_m2": 26.3, "resistivity_times_mean_free_path_along_worst_axis_1e-16_ohm_m2": 93.7}, "ground_state": {"method": "r²SCAN+rVV10", "program": "dft", "energy_above_hull_meV_per_atom": 85, "magnetic_order": "none"}, "notes_on_the_results": {"notes": ["The plasma frequency is 3.39 eV along b, 2.74 at 15° from [10−1] and 1.29 at 2° from [101], with a root mean square of 2.63. On their own k-mesh, these sums have 0.36 states per eV and atom at the Fermi level.", "The resistivity times λ is 26.3 × 10⁻¹⁶ Ω m² along b, 27.3 at 17° from [10−1] and 93.7 along [101], with a harmonic mean of 35.1."]}, "run_times": {"this_property": ["r²SCAN+rVV10 single point with band energies, 11 runs (9 atoms, 225 k-points): from 8 s (bands at 112 k-points) to 45 s (bands at 1,871 k-points) on 16 vCPUs (AMD EPYC), summing to 4.2 min.", "BoltzTraP2, band interpolation and Boltzmann transport, 4 runs (9 atoms, 3 bands): from 2 s (264 irreducible k-points) to 16 s (1,876 irreducible k-points) on 4 vCPUs (AMD EPYC), summing to 25 s.", "BoltzTraP2, band interpolation and Boltzmann transport (9 atoms, 3 bands, 5,612 irreducible k-points): 72 s on 32 vCPUs (AMD EPYC).", "Together these used 1.8 vCPU-hours."]}}